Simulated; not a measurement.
{"formula": "K5Np2F12", "space_group": "C2/m", "property": "magnetic ground state among collinear orders", "method": {"name": "r²SCAN", "program": "dft", "known_error": "On compounds of Ce, Yb and the actinides in our tests, it told rightly whether a magnet has a net moment or is an antiferromagnet in 29 of 41, and gave moments to 30 of 43 that have no magnetic order."}, "notes": ["The moments are spins alone, and a site's is that within a sphere whose radius is about 0.4 of its atom's shortest bond.", "The values with spin–orbit coupling rest on a further run, with no atom moved and the spins started along c. All the others leave it out. A small change in an actinide's spin doesn't show that the coupling matters little.", "The polarisation is averaged over about 0.1 eV.", "A partly filled 5f shell has several states in r²SCAN, and a calculation can end in one that is up to 0.1 eV per atom above the lowest, with another gap and another ranking of the magnetic orders.", "The moments on neptunium are the spins alone, without the orbital moment, which opposes the spin and is usually as large or larger. The real moments on neptunium, and their order, may be quite different, or they may vanish.", "The ground state's two gaps alone don't show whether spin–orbit coupling has inverted the bands.", "r²SCAN can give a metal moments that are too large, or that the real one lacks, and can choose the wrong order."], "caution": "Some of these results are doubtful; see the notes after them.", "values": {"magnetic_order": "ferromagnetic", "kind_of_order_is_decided_in_this_method": false, "net_moment_μB_per_formula_unit": 7.0, "magnetisation_T": 0.23, "site_moments_μB": {"Np": 3.03}, "spin_polarisation_at_fermi_level_percent": 100, "whole_band_gap_of_the_insulating_spin_eV": 6.62, "with_spin_orbit": {"sizes_of_spin_moments_μB": {"Np": 2.9}, "net_spin_moment_μB_per_formula_unit": 6.74}, "without_it_on_the_same_k_points": {"sizes_of_spin_moments_μB": {"Np": 3.03}, "net_spin_moment_μB_per_formula_unit": 7.0}, "list_of_orders_from_another_structure_or_filling": [{"order": "spins opposed in none of the Np–Np pairs at 3.99 Å, all at 4.11 Å, all at 6.46 Å and half at 6.88 Å", "energy_meV_per_magnetic_atom": -16.0}, {"order": "spins opposed in none of the Np–Np pairs at 3.99 Å, all at 4.11 Å, none at 6.46 Å and half at 6.88 Å", "energy_meV_per_magnetic_atom": -15.9}, {"order": "spins opposed in all of the Np–Np pairs at 3.99 Å, none at 4.11 Å, none at 6.46 Å and half at 6.88 Å", "energy_meV_per_magnetic_atom": -11.4}, {"order": "spins opposed in all of the Np–Np pairs at 3.99 Å, none at 4.11 Å, all at 6.46 Å and half at 6.88 Å", "energy_meV_per_magnetic_atom": -11.3}, {"order": "parallel spins", "energy_meV_per_magnetic_atom": 0}]}, "structure": {"cell": {"a": 13.776, "b": 8.1, "c": 6.46, "beta": 97.17}, "sites": [["K", "2a", 0, 0, 0], ["K", "4i", 0.2295, 0, 0.467], ["K", "4i", 0.3636, 0, 0.9921], ["Np", "4h", 0, 0.2542, 0.5], ["F", "4i", 0.0686, 0, 0.6471], ["F", "4i", 0.4775, 0, 0.6932], ["F", "8j", 0.101, 0.203, 0.2515], ["F", "8j", 0.1479, 0.3055, 0.687]], "relaxed_in": "r²SCAN", "starting_structure": "a calculated one from the Alexandria database"}, "ground_state": {"method": "r²SCAN", "program": "dft", "energy_above_hull_meV_per_atom": 43}, "notes_on_the_results": {"notes": ["By their coarse meshes of k-points, the list's energies can be several meV off.", "The runs in the list of orders had another structure, spin state or filling of the orbitals than the ground state, so their energies don't measure the coupling of its spins.", "The magnetic order is undecided, since the lowest states are too close to rank with confidence. One of them has opposed spins and no net moment, and the values are for another.", "This is the lowest state found from 12 collinear starts. The list's distances and energies, per Np, are from rougher runs with fewer k-points, on the structure to which parallel spins first relaxed. With the two compared states relaxed and with the full k-points, the best other state (spins opposed in none of the pairs at 3.99 Å, all at 4.11 Å, none at 6.46 Å and half at 6.88 Å) lies 1.5 meV per Np higher. The list leaves out further states, from 0.0 up.", "Parallel spins gain 20 meV per Np by a distortion that changes the crystal's symmetry, to which an opposed order led, and the comparison allows for that. Much of that gain may come from another filling of the f orbitals, and not from the atoms' moves.", "A distortion to a lower symmetry shifts atoms by up to 0.02 Å, which is averaged out in the structure that is given.", "It is a half-metal, with its gap in the minority spin. r²SCAN puts the filled 5f levels of neptunium too high and the empty ones too low, which can close a gap, and then makes its magnetic order and spin polarisation unreliable. Such salts are usually insulators, so the real crystal may well have a gap."]}}